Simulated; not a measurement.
{"formula": "La3WO6Cl3", "space_group": "P6_3/m", "property": "lattice thermal conductivity", "of": {"temperature_K": 300}, "method": {"name": "the phonons' Boltzmann equation with three-phonon, four-phonon and isotope scattering, and wave-like tunnelling between branches, on forces from r²SCAN", "program": "The DFT code, phono3py 4.13 and FourPhonon 1.3, with our own scripts for the force constants", "known_error": "In our test of r²SCAN near 300 K on 44 crystals that are bonded in three dimensions, it lay typically 13% above single crystals' measured values and 50% above polycrystals', and one in ten was off by a factor of 2."}, "notes": ["The conductivity is a mean over directions, for the perfect lattice as it is at 0 K, whether or not that survives to this temperature.", "The force constants were fitted to the forces in 54 randomly displaced supercells, with Born charges found by perturbation theory with r²SCAN.", "The strongest bonds set the cubic forces' share, which says little of a loosely held atom.", "The carriers' medians are weighted by the heat that each mode carries, and that of the free path needn't be the product of the other two. These medians follow whichever modes still carry the heat, so more scattering can raise them.", "The carriers' speed along a direction is only its part that way, and the figures that name no direction are of the mean.", "Branches are counted from the lowest at each wavevector.", "The phonons' mesh has 225 wavevectors, and a listed mode's share of the heat is that of all its equivalent wavevectors together. The modes nearest Γ also stand for the longer waves that the mesh misses, so their shares, and those of the lowest frequencies, depend on the mesh.", "Tunnelling between branches is in the conductivity, and is left out of the shares of the heat and of the medians.", "Wavevectors q are in the reciprocal axes of the conventional cell.", "The values leave out spin–orbit coupling.", "The remaining notes are on the crystal's structure and ground state.", "In a wide-gap oxide of Ti, V, Nb, Ta, Mo or W, the gap in r²SCAN is typically 0 to 15% below the measured edge of absorption, by our tests."], "values": {"conductivity_W_per_m_K": 3.2, "conductivity_by_axis_W_per_m_K": {"a": 2.3, "b": 2.3, "c": 5.1}, "isotopically_pure_conductivity_W_per_m_K": 3.3, "conductivity_in_100_nm_grains_W_per_m_K": 2.4, "conductivity_by_axis_within_one_100_nm_grain_W_per_m_K": {"a": 1.6, "b": 1.6, "c": 4.0}, "frequency_below_which_heat_is_carried_in_100_nm_grains_cm-1": {"50%": 67, "90%": 352}, "percent_of_heat_by_the_lowest_three_branches_in_100_nm_grains": 61, "lattice_thermal_diffusivity_mm2_per_s": 1.5, "isochoric_heat_capacity_MJ_per_m3_K": 2.12, "heat_carriers": {"median_free_path_nm": 26, "median_speed_km_per_s": 2.6, "median_lifetime_ps": 10, "percent_of_heat_capacity_that_carries_half_the_heat": 0.95}, "heat_carriers_along_the_best_direction": {"median_speed_km_per_s": 2.0, "median_lifetime_ps": 6.3, "percent_of_heat_capacity_that_carries_half_the_heat": 1.4}, "heat_carriers_along_the_worst_direction": {"median_speed_km_per_s": 1.9, "median_lifetime_ps": 12, "percent_of_heat_capacity_that_carries_half_the_heat": 0.27}, "frequency_below_which_heat_is_carried_cm-1": {"50%": 51, "90%": 230}, "percent_of_heat_by_frequency_cm-1": {"0 to 50": 47, "50 to 100": 32, "100 to 150": 5, "150 to 200": 4, "200 to 250": 3, "250 to 300": 0, "300 to 350": 1, "350 to 400": 3, "over 400": 4}, "percent_of_heat_by_branch": {"1": 24, "2": 25, "3": 21, "4": 3, "5": 3, "6": 1, "7 to 78": 22}, "modes_that_carry_the_most_heat": [{"branch": 3, "at": "q = (1/5, 0, 1/9)", "equivalent_wavevectors": 12, "frequency_cm-1": 52, "speed_km_per_s": 4.4, "lifetime_ps": 11, "percent_of_heat": 6.2}, {"branch": 3, "at": "q = (1/5, 0, 0)", "equivalent_wavevectors": 6, "frequency_cm-1": 41, "speed_km_per_s": 4.8, "lifetime_ps": 16, "percent_of_heat": 6.0}, {"branch": 2, "at": "q = (1/5, 0, 1/9)", "equivalent_wavevectors": 12, "frequency_cm-1": 34, "speed_km_per_s": 3.0, "lifetime_ps": 23, "percent_of_heat": 5.8}, {"branch": 1, "at": "q = (1/5, 0, 1/9)", "equivalent_wavevectors": 12, "frequency_cm-1": 29, "speed_km_per_s": 2.7, "lifetime_ps": 23, "percent_of_heat": 4.7}, {"branch": 1, "at": "q = (1/5, 0, 0)", "equivalent_wavevectors": 6, "frequency_cm-1": 22, "speed_km_per_s": 2.6, "lifetime_ps": 38, "percent_of_heat": 4.4}, {"branch": 3, "at": "q = (0, 0, 1/9)", "equivalent_wavevectors": 2, "frequency_cm-1": 38, "speed_km_per_s": 5.4, "lifetime_ps": 28, "percent_of_heat": 4.2}, {"branch": 2, "at": "q = (1/5, 0, 0)", "equivalent_wavevectors": 6, "frequency_cm-1": 23, "speed_km_per_s": 2.7, "lifetime_ps": 31, "percent_of_heat": 3.7}, {"branch": 2, "at": "q = (1/5, 1/5, 1/9)", "equivalent_wavevectors": 12, "frequency_cm-1": 46, "speed_km_per_s": 2.8, "lifetime_ps": 12, "percent_of_heat": 2.2}], "heat_capacity_weighted_anharmonic_linewidth_percent_of_frequency": 1.8, "cubic_forces_at_classical_thermal_displacements_percent_of_harmonic": 14, "four_phonon_percent_of_heat_carrying_phonons_scattering": 4, "tunnelling_percent_of_conductivity": 9}, "structure": {"cell": {"a": 9.446, "c": 5.447}, "sites": [["La", "6h", 0.4054, 0.0899, 0.25], ["W", "2c", "1/3", "2/3", 0.25], ["O", "12i", 0.1635, 0.5273, 0.0229], ["Cl", "6h", 0.0476, 0.8062, 0.25]], "relaxed_in": "r²SCAN", "starting_structure": "a measured one from the Crystallography Open Database"}, "ground_state": {"method": "r²SCAN", "program": "dft", "energy_above_hull_meV_per_atom": 0, "magnetic_order": "none"}, "notes_on_the_results": {"notes": ["The conductivity would be 4% higher without four-phonon scattering, and unchanged in the relaxation-time approximation.", "Our own correction for the longest sound waves, which phono3py's mesh samples poorly, gives 14% of the conductivity.", "The grains' walls are taken to scatter every phonon. The conductivity in grains includes 0.29 W/(m K) of tunnelling, which was calculated again with the walls' scattering added to the modes' widths. The values by axis within one grain include tunnelling.", "Tunnelling isn't calculated again for the mean values without four-phonon scattering and with one isotope of each element, but is held at 0.29 W/(m K).", "By the fitted force constants, the lowest optical mode at Γ is 82 cm⁻¹, moving the atoms mostly along c, with 51% of its kinetic energy on La and 43% on W; and the lowest mode of the waves that double the cell, at M, is 46 cm⁻¹, with 55% of its kinetic energy on La, 25% on W and 12% on O. A mode can be low because its atoms are heavy, so these shares needn't show which atom is held most loosely.", "A separate calculation of its harmonic spectrum, by frozen waves, found no imaginary mode at its own wavevectors."]}, "run_times": {"this_property": ["Drawing of randomly displaced supercells: 2 s on 4 vCPUs (AMD EPYC).", "r²SCAN single point, 58 runs: from 11 s (78 atoms, 4 k-points) to 35 s (130 atoms, 4 k-points) on 16 vCPUs, summing to 20 min.", "r²SCAN DFPT permittivity and Born charges with their ground state (26 atoms, 45 k-points, further k-points of its own for the field's response): 30 s on 16 vCPUs (AMD EPYC).", "phono3py and FourPhonon, phonon Boltzmann transport with three-phonon scattering and randomly sampled four-phonon processes, after a fit of force constants to given forces (26 atoms, 225 three-phonon q-points): 4.5 min on 16 vCPUs (AMD EPYC).", "Together these used 6.8 vCPU-hours."]}}